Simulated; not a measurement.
{"formula": "BaPtIn3", "space_group": "I4mm", "property": "electric field gradients and quadrupole couplings", "method": {"name": "r²SCAN", "program": "dft", "known_error": "In our tests on 74 crystals, 83 quadrupole couplings of various elements lay typically 10% from the measured ones, and within 25% four times in five, though small ones can be far off."}, "notes": ["Spin–orbit coupling is left out, which can move the gradients at and beside Pt and In. In our tests it moved some heavy elements' by next to nothing, and Bi's in Bi₂Se₃ by over half."], "caution": "Some of these results are doubtful; see the notes after them.", "values": {"sites": null}, "structure": {"cell": {"a": 4.807, "c": 11.688}, "sites": [["Ba", "2a", 0, 0, 0], ["Pt", "2a", 0, 0, 0.3714], ["In", "2a", 0, 0, 0.6004], ["In", "4b", 0, 0.5, 0.26]], "relaxed_in": "r²SCAN", "starting_structure": "a calculated one from the Materials Project"}, "ground_state": {"method": "r²SCAN", "program": "dft", "energy_above_hull_meV_per_atom": 11, "magnetic_order": "none"}, "notes_on_the_results": {"notes": ["The gradients are for atoms at rest. Vzz is the tensor's principal value of largest size, in 10²¹ V/m², and η its asymmetry. A site's number counts its element's sites in the structure's order. None is given as a value, since a gradient at Pt didn't settle.", "The gradient at Pt didn't settle, since its Vzz of about −1.53 changes by 0.43 on a coarser mesh of k-points.", "Vzz at other sites: Ba +6.61, In1 −5.51, In2 +10.8.", "At another element's site that isn't called unsure, a coarser mesh of k-points may change the gradient by up to a quarter, or by 0.04 × 10²¹ V/m² where it is small.", "The remaining notes are on the crystal's structure and ground state.", "The crystal lies 11 meV per atom above another structure of this formula, one built by analogy with a form of BaPdPtIn₂, in space group P4/nmm."]}, "run_times": {"this_property": ["r²SCAN single point with electric field gradients, 2 runs (5 atoms, 800 eV cutoff): 71 s (1,600 k-points) and 1.9 min (3,087 k-points) on 4 vCPUs (AMD EPYC)."]}}